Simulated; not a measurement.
{"formula": "SrAl2O(BO3)2", "space_group": "R-3c", "property": "surface energy and band edges", "of": {"face": "(0 1 -1 8)", "termination": "O, with Al at 0.12 Å beneath it as cut"}, "method": {"name": "r²SCAN on a slab, with HSE06 for the band edges that are marked so", "program": "dft", "known_error": "In our tests on ten faces, ionisation energies were on average 0.4 eV off in HSE06 and 0.8 in r²SCAN, and up to 1.1 and 1.7 too low (MgO), and seven faces' affinities 0.3 and 0.4 eV off on average, and up to 0.9 and 1.2; the surface energy is untested."}, "notes": ["The cut parts groups that share a corner in the crystal, and leaves the bridging O on only one of them. Such a face may bond again in a way that wasn't found, and lie much lower.", "The band edges are the crystal's own, and leave out the face's states in the gap.", "The cut breaks 4.1 Al–O (1.77 Å) and 4.1 Sr–O (2.55 Å) bonds per nm², for the two new faces together.", "The slab is bare and stoichiometric. A learned potential (PET-OMat) chose its cut and starting positions, from which r²SCAN relaxed it, with its middle held. A reconstruction may have been missed.", "The remaining notes are on the crystal's structure and ground state.", "The gap in r²SCAN is typically 20 to 30% too narrow, by our tests."], "caution": "Some of these results are doubtful; see the notes after them.", "structure": {"cell": {"a": 4.915, "c": 47.997}, "sites": [["Sr", "6b", 0, 0, 0], ["Al", "12c", 0, 0, 0.215], ["B", "12c", 0, 0, 0.1327], ["O", "6a", 0, 0, 0.25], ["O", "36f", 0.0293, 0.4229, 0.0327]], "relaxed_in": "r²SCAN", "starting_structure": "a measured one from the Crystallography Open Database", "slab": {"atoms": 120, "thickness_A": 17.4, "surface_cell": {"a": 4.91, "b": 19.62, "gamma": 90.0}}}, "values": {"surface_energy_J_per_m2": 0.81, "ionisation_energy_eV": 7.47, "electron_affinity_eV": 2.16, "ionisation_energy_hse06_eV": 8.28, "electron_affinity_hse06_eV": 1.86, "gap_at_face_eV": 4.75, "filled_surface_states_above_valence_top_eV": 0.56, "tensile_surface_stress_averaged_over_directions_N_per_m": 1.4, "outer_atoms_move_out_from_slab_middle_A": {"O": 0.13}}, "ground_state": {"method": "r²SCAN", "program": "dft", "energy_above_hull_meV_per_atom": 22, "magnetic_order": "none"}, "notes_on_the_results": {"notes": ["Relaxing moves Al atoms by up to 1.3 Å, so the values are of a face that has rearranged, and may no longer end as it was cut."]}, "run_times": {"this_property": ["The learned potential PET-OMat, first guess at the structure, which DFT may not use (24 atoms): 15 s on 4 vCPUs (AMD EPYC).", "The learned potential PET-OMat, screening and relaxations of candidate slabs, 3 runs (at most 128 atoms): from 1.7 min (1 face) to 11 min (14 faces) on 16 vCPUs, summing to 17 min.", "r²SCAN relaxation in a fixed cell, 5 runs (cell with vacuum): from 27 s (72 atoms, 4 k-points, 8 steps) to 57 s (120 atoms, 4 k-points, 8 steps) on 16 vCPUs (AMD EPYC), summing to 3.1 min.", "r²SCAN single point, 8 runs: from 13 s (72 atoms, 3 k-points, cell with vacuum) to 75 s (120 atoms, 10 k-points, cell with vacuum) on 16 vCPUs (AMD EPYC), summing to 4.5 min.", "r²SCAN single point, 2 runs (24 atoms): 21 s (70 k-points) and 22 s (60 k-points) on 4 vCPUs (AMD EPYC).", "r²SCAN single point with band energies, 2 runs (120 atoms, 10 k-points, cell with vacuum): 1.8 min (bands at 13 k-points) and 2.4 min (bands at 18 k-points) on 16 vCPUs (AMD EPYC).", "r²SCAN single point with band energies, 2 runs (24 atoms, bands at 1 k-point): 9 s (16 k-points) and 10 s (25 k-points) on 4 vCPUs (AMD EPYC).", "HSE06 single point, 3 runs: from 9 s (24 atoms, 16 k-points) to 83 s (72 atoms, 3 k-points, cell with vacuum) on 16 vCPUs (AMD EPYC), summing to 2.8 min.", "Together these used 8.5 vCPU-hours.", "These runs were for 3 cuts of its faces together."]}}